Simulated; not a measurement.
{"formula": "Sr2Ni4GeP3", "space_group": "P-4m2", "property": "relaxed structure and formation energy", "method": {"name": "r²SCAN", "program": "dft", "known_error": "On compounds other than oxides and halides in our tests, it missed measured formation enthalpies by 0.06 eV per atom and volumes by 1.6% on average. Its competing phases and elements may have used any of our builds. Put on one zero, their energies agreed within 0.13 meV per atom in nine of ten, but about one magnetic run in fifty ended in another state."}, "notes": ["A learned potential took the relaxation's first steps, and DFT finished it. No distortion of lower symmetry was looked for, except any that an order of spins or orbitals brings, so the crystal may be unstable against one.", "The hull is built from a list of measured and predicted phases of these elements, in the same method. Most of those were relaxed by a learned potential and then loosely by DFT, which in a few left the potential's cell as it was.", "In our tests the cohesive energies of 22 transition metals missed by 0.4 eV per atom on average, and a compound carries its elements' errors in proportion.", "The states at the Fermi level are averaged over about 0.1 eV.", "A label such as Ni1 counts that element's sites, in the structure's order.", "Our list of phases has no other structure of this formula, so none was compared."], "structure": {"cell": {"a": 4.061, "c": 9.545}, "sites": [["Sr", "2g", 0, 0.5, 0.2467], ["Ni", "1a", 0, 0, 0], ["Ni", "1b", 0.5, 0.5, 0], ["Ni", "2g", 0, 0.5, 0.6243], ["Ge", "1c", 0.5, 0.5, 0.5], ["P", "1d", 0, 0, 0.5], ["P", "2g", 0, 0.5, 0.8773]], "relaxed_in": "r²SCAN", "before_relaxation": {"source": "a calculated one from the Alexandria database", "space_group": "P-4m2", "cell": {"a": 4.087, "c": 9.606}, "sites": [["Sr", "2g", 0, 0.5, 0.2461], ["Ni", "1a", 0, 0, 0], ["Ni", "1b", 0.5, 0.5, 0], ["Ni", "2g", 0, 0.5, 0.6274], ["Ge", "1c", 0.5, 0.5, 0.5], ["P", "1d", 0, 0, 0.5], ["P", "2g", 0, 0.5, 0.8764]]}}, "values": {"formation_energy_eV_per_atom": -0.73, "energy_above_hull_meV_per_atom": 82, "cohesive_energy_eV_per_atom": 4.35, "band_gap_eV": 0.0, "states_at_fermi_level_per_eV_per_atom": 0.57, "unenhanced_sommerfeld_coefficient_mJ_per_K2_per_mol_of_atoms": 1.35, "density_g_per_cm3": 6.07, "volume_Å3_per_atom": 15.74, "magnetic_order": "none", "dimensions_of_bonding": 3, "is_polar": false, "nearest_neighbours_Å": {"Ni–P": 2.34, "Ni–Ge": 2.35, "Sr–P": 3.11}, "neighbours": {"Sr": "6 P (4 at 3.11 and 2 at 3.16 Å), 8 Ni (4 at 3.11 and 4 at 3.12 Å) and 2 Ge at 3.16 Å [1 more P at 3.53 Å]", "Ni1 and Ni2": "4 P at 2.34 Å and 4 Ni at 2.87 Å [NiP₄ tetrahedron, angles 104 to 120°]", "Ni3": "2 Ge at 2.35 Å and 3 P (2 at 2.35 and 1 at 2.41 Å) [NiP₃, flat, with angles of 119 and 120°]", "Ge": "4 Ni at 2.35 Å, 4 P at 2.87 Å and 4 Sr at 3.16 Å", "P1": "4 Ni at 2.35 Å, 4 Ge at 2.87 Å and 4 Sr at 3.16 Å", "P2": "5 Ni (4 at 2.34 and 1 at 2.41 Å) and 4 Sr at 3.11 Å"}, "lowest_mixture_of_other_formulas": [{"formula": "SrNi5GeP2", "space_group": "Cmcm", "share_of_atoms": 0.45, "formation_energy_eV_per_atom": -0.672, "structure_is_from": "our own calculations"}, {"formula": "Sr4GeP4", "space_group": "P-43n", "share_of_atoms": 0.257, "formation_energy_eV_per_atom": -1.154, "structure_is_from": "the Materials Project"}, {"formula": "SrNi5P3", "space_group": "Cmcm", "share_of_atoms": 0.257, "formation_energy_eV_per_atom": -0.764, "structure_is_from": "the Materials Project"}, {"formula": "SrNiGe3", "space_group": "I4mm", "share_of_atoms": 0.036, "formation_energy_eV_per_atom": -0.462, "structure_is_by_analogy": true}], "energy_above_that_mixture_meV_per_atom": 82}, "notes_on_the_results": {"notes": ["Through its 6 P, Sr shares faces with 2 Sr, edges with 2 Sr, 9 Ni and 2 Ge, and corners with 8 Sr (Sr–P–Sr 126 to 135°), 10 Ni and 4 Ge. Through their 4 P, Ni1 and Ni2 each share edges with 4 Sr and 4 Ni, and corners with 8 Sr and 8 Ni (Ni–P–Ni 120°). Through its 3 P, Ni3 shares edges with 5 Sr and 2 Ge, and corners with 2 Sr, 10 Ni (Ni–P–Ni 105 to 120°) and 4 Ge. Through its 4 P, Ge shares edges with 4 Sr, 4 Ni and 4 Ge, and corners with 8 Sr, 8 Ni and 4 Ge (Ge–P–Ge 180°).", "The formation energy is relative to fcc Sr (ferromagnetic in r²SCAN, unlike the real metal; the moments lower that metal by about 8 meV per Sr atom), ferromagnetic fcc Ni, diamond Ge and black P (measured enthalpies usually start from red P or else from white P, which lies higher).", "No lower state came from starting with parallel or opposed spins. The first, coarse run had moments, which died in the relaxation."]}, "run_times": {"relaxation_and_ground_state": ["The learned potential PET-OMat, first guess at the structure, which DFT may not use (10 atoms): 8 s on 4 vCPUs (Intel Xeon).", "r²SCAN single point, 10 runs: from 9 s (10 atoms, 196 k-points, light settings) to 68 s (20 atoms, 98 k-points, spin-polarised, light settings) on 4 vCPUs (Intel Xeon), summing to 3.7 min.", "r²SCAN single point, 2 runs (20 atoms, spin-polarised, light settings): 28 s (108 k-points) and 65 s (128 k-points) on 16 vCPUs (Intel Xeon).", "r²SCAN relaxation, 3 runs (10 atoms): from 19 s to 38 s (both of those: 256 k-points, spin-polarised, 5 steps) on 16 vCPUs (Intel Xeon), summing to 77 s.", "r²SCAN single point with band energies (10 atoms, 294 k-points, bands at 148 k-points): 10 s on 16 vCPUs (AMD EPYC).", "Together these used 63 vCPU-minutes."]}}